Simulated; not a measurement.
{"formula": "Ti2Pd2Pt5", "space_group": "C2/m", "property": "plasma frequency and Fermi velocity", "method": {"name": "r²SCAN", "program": "The DFT code and BoltzTraP2 26.3.1", "known_error": "In our tests on 28 metals, its plasma frequencies missed the measured ones by 13% in the median and were mostly too high, most of all in the magnets Fe and FeSn, at 1.7 and 2.6 times the measured."}, "notes": ["BoltzTraP2 interpolated the bands from 1101 irreducible k-points. The sums over the Fermi surface are at 300 K, without spin–orbit coupling. The plasma frequency is Drude's, unscreened. All electrons are taken to have one mean free path λ, which isn't calculated. Correlations that make electrons heavier are left out."], "values": {"plasma_frequency_eV": 3.64, "rms_fermi_velocity_1e5_m_per_s": 3.64, "resistivity_times_mean_free_path_1e-16_ohm_m2": 15.2, "lowest_plasma_frequency_eV": 3.12, "highest_plasma_frequency_eV": 3.99, "resistivity_times_mean_free_path_along_best_axis_1e-16_ohm_m2": 12.7, "resistivity_times_mean_free_path_along_worst_axis_1e-16_ohm_m2": 19.6}, "structure": {"cell": {"a": 8.941, "b": 3.819, "c": 8.411, "beta": 108.91}, "sites": [["Ti", "4i", 0.003, 0, 0.3262], ["Pd", "4i", 0.3344, 0, 0.7788], ["Pt", "2a", 0, 0, 0], ["Pt", "4i", 0.3389, 0, 0.4458], ["Pt", "4i", 0.3407, 0, 0.1206]], "relaxed_in": "r²SCAN", "starting_structure": "a calculated one from the Alexandria database"}, "ground_state": {"method": "r²SCAN", "program": "dft", "energy_above_hull_meV_per_atom": 84, "magnetic_order": "none"}, "notes_on_the_results": {"notes": ["The plasma frequency is 3.99 eV at 14° from [10−1], 3.74 at 17° from [101] and 3.12 along b, with a root mean square of 3.64. On their own k-mesh, these sums have 0.58 states per eV and atom at the Fermi level.", "The resistivity times λ is 12.7 × 10⁻¹⁶ Ω m² at 2° from a, 14.8 at 2° from the normal to the ab plane and 19.6 along b, with a harmonic mean of 15.2."]}, "run_times": {"this_property": ["r²SCAN single point with band energies, 5 runs (9 atoms, 320 k-points): from 9 s (bands at 320 k-points) to 28 s (bands at 448 k-points) on 16 vCPUs, summing to 86 s.", "BoltzTraP2, band interpolation and Boltzmann transport, 3 runs (9 atoms, 7 bands): from 4 s (164 irreducible k-points) to 10 s (1,101 irreducible k-points) on 4 vCPUs (AMD EPYC), summing to 19 s.", "Together these used 24 vCPU-minutes."]}}